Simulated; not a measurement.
{"formula": "Y2Zr2GaSb", "space_group": "I4mm", "property": "optical response and colour of a metal", "method": {"name": "r²SCAN", "program": "dft", "known_error": "In our tests on 21 metals, its reflectance near 633 nm missed the measured one by 4 percentage points in the median, but by 19 to 28 in copper, TiN and AuAl₂, and in an earlier test by 38 in VN."}, "notes": ["The spectrum is that of independent particles, without local fields or spin–orbit coupling. The free electrons' damping isn't calculated, but taken as 0.1 eV. The transitions between bands are smeared by 0.1 eV, and their lifetimes, which would smooth peaks and dips, are left out.", "A reflectance is a flat surface's at normal incidence, and the colour is that of its mirror reflection in daylight. They and ε are means over polarisations. The film is free-standing and has that mean ε, and the sunlight is AM1.5G. The sphere is far smaller than the wavelength, and a value for a range is a mean over photon energy.", "These are the figures of the magnetic order that is given, and can change much with that order. The plasma energy and colour can be far off if the moments are false.", "The lowest plasmon is taken as the first energy at which ε₁ rises through zero with an ε₂ under 2, or under 5 if that zero is sharp. The strongest peak of energy loss can lie far higher. Over 8 eV ε₁ often grazes zero, so the plasmon can be many eV wide, and another zero could have counted. Its energy hasn't been tested against measurement.", "The remaining notes are on the crystal's structure and ground state.", "r²SCAN can give a metal moments that are too large, or that the real one lacks, and can choose the wrong order."], "values": {"unscreened_plasma_energy_of_free_electrons_eV": 2.86, "least_unscreened_plasma_energy_over_polarisations_eV": 2.36, "polarisation_of_plasmon_and_onset": "across c", "lowest_plasmon_eV": 14.94, "interband_onset_eV": null, "reflectance_percent": {"450 nm": 43, "550 nm": 43, "633 nm": 45, "650 nm": 46}, "permittivity_at_633_nm": {"ε1": 1.9, "ε2": 14}, "interband_ε2": {"0.5 eV": 41, "0.75 eV": 33, "1 eV": 26, "1.25 eV": 24, "1.5 eV": 21, "2 eV": 14, "3 eV": 11, "5 eV": 7.1}, "colour_CIELAB": {"L*": 72, "a*": 3, "b*": 0, "C*": 3}, "sunlight_absorbed_by_an_opaque_piece_percent": 49, "daylight_through_a_10_nm_film_percent": 34, "width_of_hyperbolic_range_eV": 0.0, "absorption_of_a_small_sphere_in_water_um2_per_um3": {"400 to 700 nm": 18, "700 to 1350 nm": 6.3}, "mean_interband_ε2_from_800_to_2500_nm": 28}, "structure": {"cell": {"a": 4.281, "c": 16.306}, "sites": [["Y", "2a", 0, 0, 0], ["Y", "2a", 0, 0, 0.3536], ["Zr", "4b", 0, 0.5, 0.1676], ["Ga", "2a", 0, 0, 0.545], ["Sb", "2a", 0, 0, 0.804]], "relaxed_in": "r²SCAN", "starting_structure": "a calculated one from the Open Quantum Materials Database"}, "ground_state": {"method": "r²SCAN", "program": "dft", "energy_above_hull_meV_per_atom": 44, "magnetic_order": "ferromagnetic"}, "notes_on_the_results": {"notes": ["The free electrons' plasma energy is 2.86 eV (3.1 across c and 2.4 along c). The plasmon is given for light polarised across c, where the crystal conducts best. That polarisation's ε₁ first rises through zero at 1.90 eV, but with an ε₂ of 12 that is too damped to count as a plasmon. The lowest zero that is sharp, or has little loss, is the plasmon at 14.94 eV.", "Up to 8 eV, the mean ε₂ of the transitions between bands has a local peak of 9.2 at 6.3 eV. For light polarised across c, the ε₂ of the transitions between bands is already over 1 at 0.3 eV, the lowest energy that is looked at, so no onset is given. A clear window, in which it stays under 1 just above the plasmon, is looked for only where the plasmon lies under 5 eV.", "At 633 nm, depending on the polarisation, it reflects 43% across c and 48% along c, a contrast of 5 points.", "The absorption of a small sphere of it in water has no strong, clear peak between 0.5 and 5 eV, but rises to 51 μm² per μm³ by 5 eV. The sphere's plasmon needs ε₁ near −3.5 and a small ε₂.", "From 0.51 eV to 1.75 eV, ε₁ is negative for one polarisation and positive for another, and that is the widest of several such stretches. But to count as hyperbolic it has to be larger in size than ε₂ in both, and no such range is 0.05 eV wide. Within that stretch it comes nearest at 0.84 eV, where ε is −8.1 + 36i across c and 14 + 20i along c."]}, "run_times": {"this_property": ["r²SCAN single point with independent-particle optics (6 atoms, 576 k-points, 102 bands, k·p interpolation between the k-points, spin-polarised): 2.6 min on 4 vCPUs (AMD EPYC)."]}}